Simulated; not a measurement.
{"step": "CHCHC* → CHC* + CH*", "face": "IrSi(011)", "about": "Part of a network of reactions for the thermal atomic layer deposition of IrSi on itself. The slab was cut from the crystal at rev-vdW-DF2's lattice (a = 5.556, b = 3.295, c = 6.265 Å), and is 7.4 Å thick, with its lowest 50% of atoms held and Si outermost. In rev-vdW-DF2 it had the lowest surface energy, by only 1 to 3%, of 38 endings of 9 low-index faces that aren't polar, each in its smallest cell, at chemical potentials midway between those of the film's equilibria with its two neighbouring solids. In rev-vdW-DF2's tests of this slab with Cl, CO and an adatom, a finer k-mesh than the energies' moved an energy of adsorption by up to 0.03 eV (1.6%), and more held layers by 0.07 eV (4.1%), where the percentages are of those energies' mean size.", "method": "Plane-wave PAW DFT in our DFT code. rev-vdW-DF2 made the structures and vibrations, from starts that learned potentials proposed, and r²SCAN+rVV10, optB88-vdW and RPBE are single points on those structures. optB88-vdW is close kin to rev-vdW-DF2, so their agreement shows little, and RPBE has no dispersion, so it binds large fragments too weakly. A star marks what is adsorbed. Each fragment is alone in its cell on a clean face, where a film that grows is crowded and rough. Energies are electronic, with no zero-point energy unless they say so. The slab is Ir48Si48, with its lowest 48 atoms held, in a cell of 1.57 nm² by 25 Å, with a dipole correction. Its k-mesh is 2×2 shifted for structures and 2×2 shifted for energies, which are extrapolated from a Gaussian smearing of 0.2 eV. Each energy had a search for lower electronic states. rev-vdW-DF2's also tested for a magnet, and the other methods have spin only where it found one. Wavenumbers are with the slab held still, so by the reduced mass the stretch of a bond to one of its atoms is too low, by up to about half where that atom is much the lighter. Reactants and products are each at their lowest found, and apart, from runs that aren't among those timed here. Atoms count as bonded within 1.22 times the sum of their covalent radii plus 0.1 Å, and hollows of different stacking aren't told apart.", "search": "The learned potential PET-MAD began 18 scans and 40 guesses with the bonds half made, and refined the lowest, which it also tried at 24 other places. Another learned potential climbed from 32 copies of the lowest tops. A second search began from a low pose of CHCHC* that DFT had relaxed, and DFT also tried pulling that apart. DFT tried 1 of the lowest paths, and a lower one may exist. Moves between sites and conformers are taken to be faster than the step. One calculator jumped between all these structures, which is the likely cause of any warning on its trajectory's energy.", "known_errors": ["Against 15 barriers of small molecules on Ru, Rh, Ir and NiAl, derived from measurements (three are those of functionals that match molecular beams, one of them RPBE), the mean absolute error was 0.41 eV (46% of the mean size) in rev-vdW-DF2, 0.50 (55%) in r²SCAN+rVV10, 0.35 (39%) in optB88-vdW and 0.16 (18%) in RPBE. On average rev-vdW-DF2 put the 7 from the gas 0.56 eV (77%) too low, the 5 splittings on the surface 0.29 eV (31%) too low and the 3 recombinations 0.28 eV (22%) too high. In rev-vdW-DF2, 29 differences between them of over 0.2 eV (0.87 on average) were 58% off, and 86% had the right sign. So rev-vdW-DF2 missed our pass mark (0.2 eV and 25%, with differences under 50% off and 85% right in sign). RPBE met it. Trends between faces are barely tested. No measured case had a halogen, a precursor or a large ligand, or was on Mo or a silicide.", "A random 162 steps were searched again on PET-MAD alone, about three times as hard and from another seed. In rev-vdW-DF2 its top was over 0.1 eV lower (about 14% of a typical barrier) in 24, and that much higher in 11. Only 10 of the lower ones were converged saddles that lead to the products, and those were at most 0.5 eV lower.", "As a test of the program alone, VASP made r²SCAN+rVV10 single points on the same structures for 1099 steps of smaller fragments without spin. Its barriers differed from our DFT code's by a mean 0.004 eV (0.6% of their mean size), and by at most 0.03."], "outcome": "The top is a saddle that was converged on DFT's forces, with a negative curvature along its mode. DFT relaxations from its two sides gave the structures before and after it. Those could stop at 0.05 eV/Å, so either may be a shelf and no true minimum.", "top_above_the_reactants_eV": {"rev-vdW-DF2": 1.79, "r²SCAN+rVV10": 1.89, "optB88-vdW": 1.86, "RPBE": 1.9, "range": "0.11 eV, 6% of their mean size (0.10 eV without RPBE)"}, "reaction_energy_eV": {"rev-vdW-DF2": 1.19, "r²SCAN+rVV10": 0.96, "optB88-vdW": 1.4, "RPBE": 1.42, "range": "0.46 eV, 37% of their mean size (0.44 eV without RPBE)", "signs": "agree"}, "rates": {"about": "By transition-state theory, at kT/h over the highest in free energy of the top and the two sides, with no tunnelling, diffusion or count of equivalent paths. Where two fragments meet, a constant is per site, and is to be multiplied by both coverages. The adsorbate's atoms vibrate harmonically on a rigid slab, with imaginary modes and those under 50 cm⁻¹ raised to that, which understates the entropy of what is loosely bound.", "°C": [200, 300, 400], "forward": {"rev-vdW-DF2_zero_point_change_to_the_top_eV": -0.1, "rev-vdW-DF2_prefactor_over_the_top_at_300_°C_per_s": "5.3e+12", "log10_rate_constant_per_s": {"rev-vdW-DF2": [-5.3, -2.1, 0.1], "r²SCAN+rVV10": [-6.4, -3.0, -0.6], "optB88-vdW": [-6.1, -2.7, -0.4], "RPBE": [-6.6, -3.1, -0.7], "range": [1.3, 1.0, 0.8], "range_without_RPBE": [1.1, 0.9, 0.7]}}, "backward": {"rev-vdW-DF2_zero_point_change_to_the_top_eV": -0.03, "rev-vdW-DF2_prefactor_over_the_top_at_300_°C_per_s": "8.7e+12", "log10_rate_constant_per_s": {"rev-vdW-DF2": [6.9, 8.0, 8.7], "r²SCAN+rVV10": [3.4, 5.1, 6.3], "optB88-vdW": [8.4, 9.2, 9.8], "RPBE": [8.1, 8.9, 9.6], "range": [5.0, 4.1, 3.5], "range_without_RPBE": [5.0, 4.1, 3.5]}}}, "in_rev-vdW-DF2": {"apart": {"CHCHC*": "C to 2 Ir; C to 1 Si", "CH*": "C to 2 Ir and 1 Si", "CHC*": "C to 2 Ir and 1 Si; C to 1 Ir and 1 Si"}, "along_the_path": {"before": {"eV_against_the_top_on_the_structures_mesh": -1.03, "parting_C2–C4_Å": 1.53, "bonded": "C to 2 Ir (×2); C to 1 Si"}, "top": {"eV_against_the_top_on_the_structures_mesh": 0.0, "parting_C2–C4_Å": 2.33, "bonded": "C to 2 Ir (×2); C to 1 Si"}, "after": {"eV_against_the_top_on_the_structures_mesh": -0.02, "parting_C2–C4_Å": 2.6, "bonded": "C to 2 Ir and 1 Si; C to 1 Si; C to 2 Ir"}}, "at_the_top": {"bonds_to_the_slab_Å": {"C1–Ir(s)": [2.0, 2.02], "C2–Si(s)": [1.91], "C4–Ir(s)": [1.94, 1.97]}, "own_bonds_Å": {"C1–C2": 1.37, "C2–H3": 1.09, "C4–H5": 1.09}, "bader_charge_e": -1.09, "bader_charges_e": {"C1": -0.31, "C2": -0.67, "H3": 0.07, "C4": -0.28, "H5": 0.09}, "work_function_eV": {"clean": 4.95, "with_it": 4.67}, "d_band_centre_of_the_bonded_atoms_when_clean_eV": -2.11, "largest_move_of_a_slab_atom_Å": 0.55, "wavenumbers_cm-1": "231i 250 387 425 497 510 569 603 719 766 825 1001 1329 3042 3079", "structure_Å": "C1 0.00 0.00 0.82; C2 -0.19 1.10 1.61; H3 0.14 1.27 2.64; C4 1.64 2.35 0.88; H5 1.76 2.61 1.93; Ir(s) 1.27 -1.12 -0.28; Ir(s) -1.28 -0.26 -0.69; Si(s) -1.14 2.11 0.29; Ir(s) 0.90 3.27 -0.67; Ir(s) 2.88 1.42 -0.33"}}, "run_times": ["a search for a fragment's poses with the learned potential PET-MAD (101 atoms): 559 s on 16 vCPUs (Intel Xeon).", "a search for a step's saddles with the learned potential PET-MAD, 2 runs (101 atoms): 507 to 1,067 s each on 16 vCPUs (AMD EPYC, Intel Xeon).", "rev-vdW-DF2 search for a saddle and its ends in our DFT code, with the learned potential PET-MAD choosing the steps, 3 runs (101 atoms): 462 to 4,874 s each on 16 vCPUs (AMD EPYC, Intel Xeon).", "rev-vdW-DF2 relaxation of a slab in our DFT code (96 atoms): 55 s on 16 vCPUs (AMD EPYC).", "rev-vdW-DF2 single point on a slab in our DFT code, with a search for lower electronic states, 3 runs (96 to 101 atoms): 29 to 266 s each on 16 vCPUs (AMD EPYC).", "r²SCAN+rVV10 single point on a slab in our DFT code, with a search for lower electronic states, 2 runs (96 to 101 atoms): 116 to 497 s each on 16 vCPUs (AMD EPYC, Intel Xeon).", "optB88-vdW single point on a slab in our DFT code, with a search for lower electronic states, 2 runs (96 to 101 atoms): 31 to 181 s each on 16 vCPUs (AMD EPYC, Intel Xeon).", "RPBE single point on a slab in our DFT code, with a search for lower electronic states, 2 runs (96 to 101 atoms): 21 to 39 s each on 16 vCPUs (AMD EPYC, Intel Xeon).", "searches for saddles and their ends with a learned potential, and not DFT (101 atoms): 17 s on one shared H100.", "rev-vdW-DF2 force constants of an adsorbate by finite differences in our DFT code (101 atoms): 890 s on 16 vCPUs (AMD EPYC)."]}